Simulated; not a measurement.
{"formula": "BaNiRh2", "space_group": "R-3m", "property": "relaxed structure and formation energy", "method": {"name": "r²SCAN", "program": "dft", "known_error": "On magnetic metals in our tests, it missed measured formation enthalpies by 0.08 eV per atom and volumes by 2% on average. Its competing phases and elements may have used any of our builds. Put on one zero, their energies agreed within 0.13 meV per atom in nine of ten, but about one magnetic run in fifty ended in another state."}, "notes": ["A learned potential took the relaxation's first steps, and DFT finished it. No distortion of lower symmetry was looked for, except any that an order of spins or orbitals brings, so the crystal may be unstable against one.", "In our tests the cohesive energies of 22 transition metals missed by 0.4 eV per atom on average, and a compound carries its elements' errors in proportion.", "The states at the Fermi level are averaged over about 0.1 eV.", "The formation energy is relative to bcc Ba, ferromagnetic fcc Ni and fcc Rh.", "Our list of phases has no other structure of this formula, so none was compared.", "r²SCAN can give a metal moments that are too large, or that the real one lacks, and can choose the wrong order."], "caution": "Some of these results are doubtful; see the notes after them.", "values": {"formation_energy_eV_per_atom": -0.088, "energy_above_hull_meV_per_atom": 58, "cohesive_energy_eV_per_atom": 4.48, "band_gap_eV": 0.0, "states_at_fermi_level_per_eV_per_atom": 0.78, "unenhanced_sommerfeld_coefficient_mJ_per_K2_per_mol_of_atoms": 1.84, "density_g_per_cm3": 7.45, "volume_Å3_per_atom": 22.4, "magnetic_order": "antiferromagnetic", "kind_of_order_is_decided_in_this_method": false, "net_moment_μB_per_formula_unit": 0.0, "dimensions_of_bonding": 3, "is_polar": false, "nearest_neighbours_Å": {"Ni–Rh": 2.51, "Ba–Rh": 3.0}, "neighbours": {"Ba": "8 Rh (2 at 3.00 and 6 at 3.55 Å, the nearest two 180° apart) and 6 Ni at 3.72 Å", "Ni": "6 Rh at 2.51 Å and 6 Ba at 3.72 Å [distorted icosahedron]", "Rh": "3 Ni at 2.51 Å, 3 Rh at 2.54 Å and 4 Ba (1 at 3.00 and 3 at 3.55 Å)"}, "lowest_mixture_of_other_formulas": [{"formula": "BaRh2", "space_group": "P4_332", "share_of_atoms": 0.75, "formation_energy_eV_per_atom": -0.195, "structure_is_from": "our own calculations"}, {"formula": "Ni", "share_of_atoms": 0.25}], "energy_above_that_mixture_meV_per_atom": 58}, "structure": {"cell": {"a": 4.328, "c": 16.57}, "sites": [["Ba", "3a", 0, 0, 0], ["Ni", "3b", 0, 0, 0.5], ["Rh", "6c", 0, 0, 0.1808]], "relaxed_in": "r²SCAN", "before_relaxation": {"source": "a calculated one from the Alexandria database", "space_group": "R-3m", "cell": {"a": 4.363, "c": 16.744}, "sites": [["Ba", "3a", 0, 0, 0], ["Ni", "3b", 0, 0, 0.5], ["Rh", "6c", 0, 0, 0.1831]]}}, "notes_on_the_results": {"notes": ["The hull is built from a list of measured and predicted phases of these elements, in the same method. Most of those were relaxed by a learned potential and then loosely by DFT, which in a few left the potential's cell as it was. Where a further search of such a phase's structure and magnetic order ended lower and lowers the hull, that result counts.", "The magnetic order is undecided, since the lowest states are too close to rank with confidence."]}, "run_times": {"relaxation_and_ground_state": ["The learned potential PET-OMat, first guess at the structure, which DFT may not use (4 atoms): 14 s on 4 vCPUs (AMD EPYC).", "r²SCAN single point, 11 runs: from 6 s (4 atoms, 108 k-points, spin-polarised) to 17 s (8 atoms, 392 k-points, spin-polarised, light settings) on 4 vCPUs, summing to 2.1 min.", "r²SCAN single point, 6 runs (spin-polarised): from 6 s (8 atoms, 350 k-points, light settings) to 17 s (8 atoms, 1,352 k-points) on 16 vCPUs (AMD EPYC), summing to 69 s.", "r²SCAN relaxation (4 atoms, 500 k-points, spin-polarised, 5 steps): 20 s on 4 vCPUs (Intel Xeon).", "r²SCAN relaxation, 2 runs (4 atoms, spin-polarised): 19 s (2,560 k-points, 6 steps) and 21 s (2,704 k-points, 5 steps) on 16 vCPUs (AMD EPYC).", "r²SCAN single point with band energies (8 atoms, 1,352 k-points, bands at 144 k-points, spin-polarised): 24 s on 16 vCPUs (AMD EPYC).", "Together these used 46 vCPU-minutes."]}}